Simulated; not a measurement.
{"formula": "Sr3In2O6", "space_group": "I4/mmm", "property": "Seebeck coefficient against doping and temperature", "of": {"carriers": "electrons"}, "method": {"name": "Boltzmann equation at a constant relaxation time, on r²SCAN's bands with spin–orbit coupling", "program": "The DFT code and BoltzTraP2 26.3.1", "known_error": "In our only tests with gaps over 1 eV in r²SCAN, on three oxides and TiCoSb, whose gaps reach 2.2 eV, it fell short of all 14 measured coefficients, typically by a third. Our checks add no k-points between the lines that a note describes, so a value can occasionally be off by several times what they show, above all where many bands cross near an edge, as in a supercell."}, "notes": ["Each mass is that of one parabolic band with as many electrons and the same conductivity or Seebeck coefficient.", "The values without an axis are for grains of all orientations side by side.", "While one sign of carrier conducts, the coefficient depends on how the relaxation time changes with energy, and not on its length. The second set of values has scattering in proportion to the density of states, which in doped crystals missed measurements by more, nearly always falling short, and sometimes had the wrong sign.", "The highest power factor is sought among the dopings of 10¹⁷ to 10²¹ per cm³ that give the coefficient the carriers' own sign, and leave the Fermi level within 0.5 eV of the gap.", "Doping only moves the Fermi level in the static crystal's bands, which is crude at 10²¹ per cm³. Phonon drag and polarons are left out, and whether the crystal can be so doped or so heated isn't calculated.", "The remaining notes are on the crystal's structure and ground state.", "The gap of an oxide of Zn, Cd, In or tetravalent Sn in r²SCAN is often half the real one."], "caution": "Some of these results are doubtful; see the notes after them.", "structure": {"cell": {"a": 4.12, "c": 20.378}, "sites": [["Sr", "2a", 0, 0, 0], ["Sr", "4e", 0, 0, 0.1828], ["In", "4e", 0, 0, 0.3997], ["O", "4e", 0, 0, 0.2984], ["O", "8g", 0, 0.5, 0.0806]], "relaxed_in": "r²SCAN", "starting_structure": "a calculated one from the Open Quantum Materials Database"}, "values": {"net_doping_per_cm3": [1e+18, 1e+19, 1e+20, 1e+21], "seebeck_coefficient_microvolt_per_K": {"300 K": [-364, -178, -57, null], "600 K": [-460, -266, -107, null], "900 K": [-517, -322, -146, null]}, "seebeck_coefficient_with_scattering_by_density_of_states_microvolt_per_K": {"300 K": [-314, -133, -22, null], "600 K": [-401, -209, -59, null], "900 K": [-456, -262, -97, null]}, "seebeck_coefficient_by_axis_microvolt_per_K": {"a": {"300 K": [-366, -180, -60, null], "600 K": [-464, -272, -113, null], "900 K": [-524, -329, -153, null]}, "c": {"300 K": [-356, -169, -32, null], "600 K": [-434, -238, -59, null], "900 K": [-472, -274, -82, null]}}, "conductivity_over_relaxation_time_1e18_per_ohm_m_s": {"300 K": [0.079, 0.78, 6.8, null], "600 K": [0.074, 0.73, 6.5, null], "900 K": [0.068, 0.67, 6.2, null]}, "conductivity_over_relaxation_time_by_axis_1e18_per_ohm_m_s": {"a": {"300 K": [0.098, 0.97, 8.8, null], "600 K": [0.093, 0.92, 8.6, null], "900 K": [0.089, 0.88, 8.3, null]}, "c": {"300 K": [0.042, 0.4, 2.7, null], "600 K": [0.034, 0.33, 2.2, null], "900 K": [0.027, 0.26, 1.8, null]}}, "undoped_seebeck_coefficient_microvolt_per_K": {"900 K": -359}, "undoped_seebeck_coefficient_with_scattering_by_density_of_states_microvolt_per_K": {"900 K": -774}, "undoped_seebeck_coefficient_by_axis_microvolt_per_K": {"a": {"900 K": -304}, "c": {"900 K": -877}}, "undoped_conductivity_over_relaxation_time_1e18_per_ohm_m_s": {"900 K": 0.00084}, "undoped_conductivity_over_relaxation_time_by_axis_1e18_per_ohm_m_s": {"a": {"900 K": 0.0011}, "c": {"900 K": 0.00024}}, "undoped_carriers_of_each_sign_per_cm3": {"900 K": 8900000000000000.0}, "fermi_level_above_the_conduction_band_bottom_eV": {"300 K": [-0.04, 0.03, 0.19, null], "600 K": [-0.15, -0.02, 0.17, null], "900 K": [-0.27, -0.09, 0.15, null]}, "conductivity_mass_in_electron_masses": {"300 K": [0.35, 0.36, 0.42, null], "600 K": [0.38, 0.39, 0.44, null], "900 K": [0.41, 0.42, 0.46, null]}, "seebeck_mass_in_electron_masses": {"300 K": [0.36, 0.37, 0.41, null], "600 K": [0.38, 0.39, 0.42, null], "900 K": [0.4, 0.4, 0.42, null]}, "highest_power_factor_over_relaxation_time_1e10_W_per_m_K2_s": {"300 K": 2.6, "600 K": 7.5, "900 K": 13}, "doping_at_that_power_factor_per_cm3": {"300 K": 2e+19, "600 K": 7e+19, "900 K": 1e+20}, "seebeck_coefficient_at_that_power_factor_microvolt_per_K": {"300 K": -129, "600 K": -128, "900 K": -144}, "gap_of_these_bands_eV": 1.45}, "ground_state": {"method": "r²SCAN", "program": "dft", "energy_above_hull_meV_per_atom": 81, "magnetic_order": "none"}, "notes_on_the_results": {"notes": ["The bands have a gap of 1.45 eV, against a gap of 1.45 eV without spin–orbit coupling.", "Within 0.3 eV of their bottom, the conduction bands have minima at Γ (one valley).", "The sums count the calculated bands' states within 1.2 eV of the band edges, with BoltzTraP2's limit on the Fermi function's argument (fd._FD_XMAX) set to 60. For the second set, our script finds the mean squared velocity at each energy in bins of 0.005 meV, on up to eight randomly shifted k-meshes.", "BoltzTraP2 interpolated the bands from 270 k-points that symmetry leaves distinct, and misses further points near the edges by about 1 meV. The crystal's lattice planes lie up to 10.2 Å apart, so each k-point near a band edge was put on a line of 12 across the zone, at right angles to those planes. As a check, the sums were repeated with lines of half as many, and with a Fourier series that is smoother from one line to the next, each time with other random shifts. That changes the given tables of Seebeck coefficients and conductivities by 1% or less, with a coefficient's size taken as at least 86 μV/K and at most 500.", "The undoped values hang on the gap, and the coefficient above all on the assumption that electrons and holes have the same relaxation time. At 900 K they hold only for a perfect crystal, since a real one's defects can outnumber so few carriers. At 300 and 600 K so few carriers cross the gap that they aren't given.", "A null Seebeck coefficient at one doping is where the Fermi level would lie over 0.5 eV beyond the gap, which wasn't calculated."]}, "run_times": {"this_property": ["r²SCAN+SOC single point with band energies, 3 runs (11 atoms, 64 k-points): from 10 s (bands at 30 k-points) to 17 s (bands at 89 k-points) on 16 vCPUs (AMD EPYC), summing to 39 s.", "r²SCAN+SOC single point with band energies (11 atoms, 64 k-points, bands at 146 k-points): 2.9 min on 4 vCPUs (Intel Xeon).", "BoltzTraP2, band interpolation and Boltzmann transport, 3 runs (11 atoms, 9 bands): from 9 s (187 irreducible k-points) to 11 s (270 irreducible k-points) on 4 vCPUs (Intel Xeon), summing to 29 s.", "BoltzTraP2, band interpolation and search for valleys (11 atoms, 9 bands, 130 irreducible k-points): 3 s on 4 vCPUs (Intel Xeon).", "Together these used 24 vCPU-minutes."]}}